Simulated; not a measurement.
{"formula": "Yb2IrGe2", "space_group": "C2/m", "property": "magnetic ground state among collinear orders", "method": {"name": "r²SCAN", "program": "dft", "known_error": "On compounds of Ce, Yb and the actinides in our tests, it told rightly whether a magnet has a net moment or is an antiferromagnet in 29 of 41, and gave moments to 30 of 43 that have no magnetic order."}, "notes": ["The moments are spins alone, and a site's is that within a sphere whose radius is about 0.4 of its atom's shortest bond.", "A label such as Yb1 counts that element's sites, in the structure's order.", "The values with spin–orbit coupling rest on a further run, with no atom moved and the spins started along c. All the others leave it out.", "r²SCAN binds trivalent Yb too weakly, by about 0.6 eV for each Yb atom beyond its usual error, and divalent YbCl₂ by 0.4, in our tests against measurement. It also puts Yb's filled 4f levels too high, which narrows the gap of a compound of divalent Yb or closes it."], "caution": "Some of these results are doubtful; see the notes after them.", "values": {"magnetic_order": "ferromagnetic", "kind_of_order_is_decided_in_this_method": false, "net_moment_μB_per_formula_unit": 0.69, "magnetisation_T": 0.078, "site_moments_μB": {"Yb1": 0.31, "Yb2": 0.35}, "spin_polarisation_at_fermi_level_percent": -75, "with_spin_orbit": {"sizes_of_spin_moments_μB": {"Yb": 0.2}, "net_spin_moment_μB_per_formula_unit": 0.4}, "without_it_on_the_same_k_points": {"sizes_of_spin_moments_μB": {"Yb": 0.32}, "net_spin_moment_μB_per_formula_unit": 0.67}, "list_of_orders": [{"order": "spins opposed in all of the Yb1–Yb2 pairs at 3.55 Å, none of the Yb2–Yb2 pairs at 3.56 Å and all of the Yb1–Yb2 pairs at 3.73 Å", "energy_meV_per_magnetic_atom": -1.2}, {"order": "spins opposed in none of the Yb1–Yb2 pairs at 3.55 Å, none of the Yb2–Yb2 pairs at 3.56 Å and all of the Yb1–Yb2 pairs at 3.73 Å", "energy_meV_per_magnetic_atom": -1.1}, {"order": "spins opposed in all of the Yb1–Yb2 pairs at 3.55 Å, all of the Yb2–Yb2 pairs at 3.56 Å and none of the Yb1–Yb2 pairs at 3.73 Å", "energy_meV_per_magnetic_atom": -0.9}, {"order": "parallel spins", "energy_meV_per_magnetic_atom": 0}]}, "structure": {"cell": {"a": 10.535, "b": 4.249, "c": 10.331, "beta": 117.07}, "sites": [["Yb", "4i", 0.0051, 0, 0.3294], ["Yb", "4i", 0.1877, 0, 0.1129], ["Ir", "4i", 0.2753, 0, 0.6598], ["Ge", "4i", 0.346, 0, 0.4442], ["Ge", "4i", 0.4822, 0, 0.1161]], "relaxed_in": "r²SCAN", "starting_structure": "a measured one from the Crystallography Open Database"}, "ground_state": {"method": "r²SCAN", "program": "dft", "energy_above_hull_meV_per_atom": 0}, "notes_on_the_results": {"notes": ["By their coarse meshes of k-points, the list's energies can be several meV off.", "The polarisation is averaged over about 0.1 eV, and is negative since it favours the minority spin.", "Its volume ends 5% larger than in the measured structure from which it began, which is beyond the usual error.", "The magnetic order is undecided, since the lowest states are too close to rank with confidence. One of them has opposed spins and no net moment, and the values are for another. DFT often gives a metal weak moments that the real one lacks, so this one's may not be real.", "This is the lowest state found from 27 collinear starts. The list's distances and energies, per Yb, are from rougher runs with fewer k-points, on the structure relaxed from parallel spins. With the two compared states relaxed and with the full k-points, the lowest of them no longer lies lower. The list leaves out further states, from −0.8 up.", "Spin–orbit coupling takes the ground state's density of states at the Fermi level from 1.63 to 2.50 per eV per atom. So large a change may come from a sharp peak, and is then unreliable."]}}